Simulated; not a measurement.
{"formula": "TiPdZn2", "space_group": "F-43m", "property": "relaxed structure and formation energy", "method": {"name": "r²SCAN", "program": "dft", "known_error": "On alloys and other crystals with few anions or none in our tests, it missed measured formation enthalpies by 0.05 eV per atom and volumes by 1.5% on average. Its competing phases and elements may have used any of our builds. Put on one zero, their energies agreed within 0.13 meV per atom in nine of ten, but about one magnetic run in fifty ended in another state."}, "notes": ["A learned potential took the relaxation's first steps, and DFT finished it. No distortion of lower symmetry was looked for, except any that an order of spins or orbitals brings, so the crystal may be unstable against one.", "The hull is built from a list of measured and predicted phases of these elements, in the same method. Most of those were relaxed by a learned potential and then loosely by DFT, which in a few left the potential's cell as it was.", "In our tests the cohesive energies of 22 transition metals missed by 0.4 eV per atom on average, and a compound carries its elements' errors in proportion.", "The states at the Fermi level are averaged over about 0.1 eV.", "A label such as Zn1 counts that element's sites, in the structure's order.", "The formation energy is relative to ω-Ti (lower in r²SCAN than its usual form), fcc Pd (ferromagnetic in r²SCAN, unlike the real metal; the moments lower that metal by about 10 meV per Pd atom) and hcp Zn."], "caution": "Some of these results are doubtful; see the notes after them.", "structure": {"cell": {"a": 6.142}, "sites": [["Ti", "4a", 0, 0, 0], ["Pd", "4c", 0.25, 0.25, 0.25], ["Zn", "4b", 0.5, 0.5, 0.5], ["Zn", "4d", 0.75, 0.75, 0.75]], "relaxed_in": "r²SCAN", "before_relaxation": {"source": "a calculated one from the Open Quantum Materials Database", "space_group": "F-43m", "cell": {"a": 6.198}, "sites": [["Ti", "4a", 0, 0, 0], ["Pd", "4c", 0.25, 0.25, 0.25], ["Zn", "4b", 0.5, 0.5, 0.5], ["Zn", "4d", 0.75, 0.75, 0.75]]}}, "values": {"formation_energy_eV_per_atom": -0.42, "energy_above_hull_meV_per_atom": 36, "cohesive_energy_eV_per_atom": 3.35, "band_gap_eV": 0.0, "states_at_fermi_level_per_eV_per_atom": 0.47, "unenhanced_sommerfeld_coefficient_mJ_per_K2_per_mol_of_atoms": 1.1, "density_g_per_cm3": 8.17, "volume_Å3_per_atom": 14.48, "magnetic_order": "none", "dimensions_of_bonding": 3, "is_polar": false, "nearest_neighbours_Å": {"Pd–Zn": 2.66, "Ti–Pd": 2.66, "Ti–Zn": 2.66}, "neighbours": {"Ti": "4 Pd at 2.66 Å and 10 Zn (4 at 2.66 and 6 at 3.07 Å)", "Pd": "10 Zn (4 at 2.66 and 6 at 3.07 Å) and 4 Ti at 2.66 Å", "Zn1": "4 Pd at 2.66 Å, 4 Zn at 2.66 Å and 6 Ti at 3.07 Å", "Zn2": "4 Ti at 2.66 Å, 4 Zn at 2.66 Å and 6 Pd at 3.07 Å"}, "lowest_mixture_of_other_formulas": [{"formula": "TiZn2", "space_group": "P6_3/mmc", "share_of_atoms": 0.5, "formation_energy_eV_per_atom": -0.29, "structure_is_from": "the Materials Project"}, {"formula": "TiPd2Zn", "space_group": "I4/mmm", "share_of_atoms": 0.333, "formation_energy_eV_per_atom": -0.634, "structure_is_from": "Alexandria"}, {"formula": "PdZn", "space_group": "P4/mmm", "share_of_atoms": 0.167, "formation_energy_eV_per_atom": -0.596, "structure_is_from": "the Materials Project"}], "energy_above_that_mixture_meV_per_atom": 36}, "notes_on_the_results": {"notes": ["Learned potentials relaxed some other structures of this formula and put them higher, and DFT didn't calculate them, so one may still be lower. The nearest is in space group Fm-3m, and is estimated to lie about 30 meV per atom higher.", "The relaxed crystal is itself among the listed phases, one from OQMD.", "No lower state came from starting with parallel or opposed spins."]}, "run_times": {"relaxation_and_ground_state": ["The learned potential PET-MAD, first guess at the structure, which DFT may not use (4 atoms): 16 s on 4 vCPUs (AMD EPYC).", "r²SCAN single point, 7 runs: from 4 s (4 atoms, 8×8×8 k-mesh, light settings) to 15 s (8 atoms, 256 k-points, spin-polarised, light settings) on 4 vCPUs (AMD EPYC), summing to 59 s.", "r²SCAN relaxation, 2 runs (4 atoms): 8 s (9×9×9 k-mesh, 4 steps) and 10 s (15×15×15 k-mesh, 2 steps) on 4 vCPUs (AMD EPYC).", "r²SCAN single point with band energies (4 atoms, 9×9×9 k-mesh, bands at 132 k-points): 7 s on 4 vCPUs (AMD EPYC).", "Together these used 6.7 vCPU-minutes."]}}